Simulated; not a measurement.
{"material": "amorphous C₅₄H₃₇Si₉ at 2.378 g/cm³", "family": "covalent amorphous films", "design": {"base": "C", "second": "H", "second_percent": 37, "third": "Si", "third_percent": 9, "fourth": null, "fourth_percent": 0, "packing": 97}, "nominal_atomic_percent": {"C": 54.0, "H": 37.0, "Si": 9.0}, "method": "Learned potentials (NEPs) cooled 6 melts of about 135 atoms (starting temperature 4000 K) at 8.8 to 140 K/ps, at the design's density. Of several coolings of each, the amorphous one of lowest energy was annealed by the learned potential PET-MAD. The amorphous ones were 6 from NEP89. r²SCAN+rVV10 then relaxed each glass's atoms at 0 K. Springs hindered gas molecules from forming while it was hot, and where there is Si they also hinder any O from bonding to C or H. The density is an input. So fast a quench leaves far more dangling bonds than a real film has, and the composition may really crystallise or unmix. VASP then calculated the cells in r²SCAN+rVV10 at one k-point, without spin. A cell counts as relaxed if no force is over 0.15 eV/Å. A learned potential proposes how the ions follow a strain or a field, and directions in which it slides are pinned. That can leave one cell's modulus a fifth too high. The moduli are Voigt's averages, an upper bound. Neighbours are counted within 0.4 Å of the sum of their covalent radii but not across four-membered rings, and their means are over the atoms other than hydrogen. The mean bond length averages each kind of bond's median, and leaves out bonds to hydrogen. The formation energy is from the elements' crystals and molecules, whose runs had their own cutoff and k-meshes, with no correction. The electrons' responses are plain r²SCAN's. The spectrum is of independent electrons on a finer mesh, with the empty bands raised by HSE06's shift. The index is at 633 nm, from ε∞ in a finite field, with that spectrum's dispersion. A defect's absorption can pull a cell's index below √ε∞.", "check_against_measurements": {"summary": "Against measurements on deposited films, at their measured densities, this method's mean error, and its root-mean-square error in a change, were: Young's modulus 15% high and 31% (9 cases, and 4 with no value); index 31% high and 76% (10 cases, and 7 with no value); dielectric constant κ 4% low and 23% (13 cases, and 1 with no value). Over amorphous materials of all sorts, they were 1% high and 2% for 50 bond lengths, and 1% high and 13% for 53 coordination numbers. The index did no better than predicting no change. No formation energy or thermal conductivity was compared.", "properties": {"Young's modulus": {"bar": "missed, with an error in a change of 31%, against a bar of 22% and 143% for predicting no change", "least_change_taken_as_resolved": "37%"}, "dielectric constant κ": {"bar": "missed, with an error in a change of 23%, against a bar of 15% and 40% for predicting no change", "least_change_taken_as_resolved": "27%"}, "mean bond length": {"bar": "missed, with an error in a change of 2.7% among films, against a bar of 2% and 22% for predicting no change", "least_change_taken_as_resolved": "4%"}, "mean coordination number": {"bar": "missed, with an error in a change of 13% (15% among films), against a bar of 10% and 69% for predicting no change", "least_change_taken_as_resolved": "17%"}}, "failed": {"refractive index": "an error in a change of 76%, against a bar of 3.5% and 18% for predicting no change"}}, "density_g_per_cm3": {"mean": 2.378, "standard_error": 0.0, "cells": 6}, "youngs_modulus_gpa": {"mean": 221.368, "standard_error": 8.853, "cells": 6}, "mean_coordination": {"mean": 3.724, "standard_error": 0.015, "cells": 6}, "mean_bond_length_angstrom": {"mean": 1.639, "standard_error": 0.004, "cells": 6}, "formation_energy_ev_per_atom": {"mean": 0.258, "standard_error": 0.007, "cells": 6}, "pressure_gpa": {"mean": 15.247, "standard_error": 1.173, "cells": 6}, "reuss_lower_bound_on_youngs_modulus_gpa": 208.921, "neighbours": {"C": {"C": {"number": 2.53, "median_distance_angstrom": 1.492}, "H": {"number": 0.655, "median_distance_angstrom": 1.088}, "Si": {"number": 0.447, "median_distance_angstrom": 1.876}}, "H": {"C": {"number": 0.957, "median_distance_angstrom": 1.088}, "Si": {"number": 0.06, "median_distance_angstrom": 1.522}}, "Si": {"C": {"number": 2.685, "median_distance_angstrom": 1.876}, "H": {"number": 0.247, "median_distance_angstrom": 1.522}, "Si": {"number": 1.342, "median_distance_angstrom": 2.356}}}, "notes_on_the_results": {"remarks": ["Cell 1 gave no response to a field. Its gap in r²SCAN is under 0.25 eV, which is too narrow for a finite field.", "Cell 2 gave no response to a field. Its ε∞ was very uneven or far too large, as a level in the gap can make it, and is left out.", "Cell 3 gave no response to a field. Its ε∞ was very uneven or far too large, as a level in the gap can make it, and is left out.", "Cell 4 gave no response to a field. Its gap in r²SCAN is under 0.25 eV, which is too narrow for a finite field.", "HSE06's highest filled and lowest empty levels at Γ, which may be a defect's, lie 0.37, 0.57, 0.27, 0.36 eV apart in the cells. It puts the six levels on each side of the gap 0.55 eV further apart, on average, than r²SCAN does."]}, "run_times": ["melt and quenches on learned NEPs in LAMMPS, and an anneal on PET-MAD-S 1.6, 6 runs (135 to 136 atoms): 7,006 to 9,777 s each on 4 vCPUs (AMD EPYC, Intel Xeon).", "r²SCAN+rVV10 relaxation in VASP, 6 runs (135 to 136 atoms): 385 to 1,160 s each on 16 vCPUs (AMD EPYC, Intel Xeon).", "r²SCAN response to a field in VASP, with no result, 2 runs: 42 to 51 s each on 16 vCPUs (AMD EPYC).", "r²SCAN+rVV10 elastic constants in VASP, 6 runs (135 to 136 atoms): 593 to 1,182 s each on 16 vCPUs (AMD EPYC).", "HSE06 levels in VASP, 4 runs (135 to 136 atoms): 80 to 510 s each on 16 vCPUs (AMD EPYC).", "r²SCAN optical spectrum in VASP, 4 runs (135 to 136 atoms): 229 to 574 s each on 16 vCPUs (AMD EPYC, Intel Xeon).", "r²SCAN response to a field in VASP, 2 runs (135 atoms): 1,158 to 1,357 s each on 16 vCPUs (AMD EPYC).", "r²SCAN+rVV10 force constants in VASP (135 atoms): 762 s on 16 vCPUs (AMD EPYC).", "r²SCAN+rVV10 force constants in VASP, with no result: 362 s on 16 vCPUs (AMD EPYC)."]}